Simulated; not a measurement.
{"series": "Loss of a proton from Co(III) with 1 × L, at a net charge of 0", "what_changes": "the ligand L", "about": "These values are gathered from the members' own records, and the series may have further members that aren't given here. A pair of members is compared in the methods that have both. The methods disagree on it if two put it in opposite orders, each by more than any stated margin, and it's otherwise too close to tell if one is within that margin. Signs are counted likewise. A percentage is null where the mean size is within the margin. Agreement between methods doesn't show that they're right.", "quantities": [{"quantity": "pKa, with 12 outer waters", "methods_and_checks": ["Single points in def2-TZVPD and SMD water, with any CCSD(T) in a local approximation (DLPNO) and near its basis limit, on B3LYP-D4's structures and vibrations of the lowest forms that a learned potential proposed, at 25 °C. Any CCSD(T) has ωB97M-V's outer waters. All methods share their arrangements, which scatter by about 6 kJ/mol a solute, so small differences between members may be chance. Against 183 pKa values of complexes and oxoacids that were measured, or follow from measured constants, ωB97M-V's values with 12 outer waters were 1.6 powers of ten off on average (26% of their mean size), with a mean error of −0.3. The other methods' average misses were: PBE0-D3(BJ) 2.2, r²SCAN-D4 2.6, CCSD(T) 2.1 (on 81). Between like-charged cases that differ only in the ion or the ligand, the 1548 changes were off by 55% of their measured mean size, and 90% of the 1221 of a power of ten or more had the right sign. Within one oxidation state, the 563 changes were off by 80% of their measured mean size, and 85% of the 362 of a power of ten or more had the right sign. The check of ωB97M-V, whose marks were 2 powers of ten, 50% and 85%, was missed. "], "members": [{"member": "1-hydroxyethane-1,1-diphosphonate", "note": "[Co(C₂H₅O₇P₂)(H₂O)₃] ⇌ [Co(C₂H₄O₇P₂)(H₂O)₃]⁻ + H⁺. For a cluster of [Co(C₂H₅O₇P₂)(H₂O)₃]: Its C₂H₅O₇P₂ has a spin population of 1.1 in ωB97M-V, and so is largely a radical. The centre's oxidation state is only formal. For a cluster of [Co(C₂H₄O₇P₂)(H₂O)₃]⁻: Its C₂H₄O₇P₂ has a spin population of 1.1 in ωB97M-V, and so is largely a radical. The centre's oxidation state is only formal. Its record lists a doubt.", "ωB97M-V": 0.0, "PBE0-D3(BJ)": -0.5, "r²SCAN-D4": 1.5}, {"member": "citrate", "note": "[Co(C₆H₅O₇)(H₂O)₃] ⇌ [Co(C₆H₄O₇)(H₂O)₃]⁻ + H⁺.", "ωB97M-V": 5.4, "PBE0-D3(BJ)": 5.3, "r²SCAN-D4": 4.7}], "agreement": {"margin": 0.5, "all methods": {"on_each_member's_sign": {"agree": 1, "disagree": 0, "too_close_to_tell": 1}, "on_each_pair's_order": {"agree": 1, "disagree": 0}}, "PBE0-D3(BJ) against ωB97M-V": {"on_each_member's_sign": {"agree": 1, "disagree": 0, "too_close_to_tell": 1}, "on_each_pair's_order": {"agree": 1, "disagree": 0}, "mean_difference": -0.3, "mean_absolute_difference_as_percent_of_the_mean_size": 11.1, "mean_absolute_difference_in_changes_between_members_as_percent_of_their_mean_size": 7.4}, "r²SCAN-D4 against ωB97M-V": {"on_each_member's_sign": {"agree": 1, "disagree": 0, "too_close_to_tell": 1}, "on_each_pair's_order": {"agree": 1, "disagree": 0}, "mean_difference": 0.4, "mean_absolute_difference_as_percent_of_the_mean_size": 40.7, "mean_absolute_difference_in_changes_between_members_as_percent_of_their_mean_size": 40.7}}}, {"quantity": "pKa, with no outer waters", "methods_and_checks": ["Single points in def2-TZVPD and SMD water, with any CCSD(T) in a local approximation (DLPNO) and near its basis limit, on B3LYP-D4's structures and vibrations of the lowest forms that a learned potential proposed, at 25 °C. Each species' form was chosen by ωB97M-V, allowing for outer waters, and so needn't be its lowest without them, or in another method. Against 184 pKa values of complexes and oxoacids that were measured, or follow from measured constants, ωB97M-V's values with no outer waters were 3.7 powers of ten off on average (61% of their mean size), with a mean error of −1.6. The other methods' average misses were: PBE0-D3(BJ) 3.7, r²SCAN-D4 3.6, LC-ωPBE-D3(BJ) 3.8, CCSD(T) 4.3 (on 98). Between like-charged cases that differ only in the ion or the ligand, the 1583 changes were off by 91% of their measured mean size, and 87% of the 1256 of a power of ten or more had the right sign. Within one oxidation state, the 564 changes were off by 118% of their measured mean size, and 85% of the 363 of a power of ten or more had the right sign. The check of ωB97M-V, whose marks were 2 powers of ten, 50% and 85%, was missed. "], "members": [{"member": "1-hydroxyethane-1,1-diphosphonate", "note": "[Co(C₂H₅O₇P₂)(H₂O)₃] ⇌ [Co(C₂H₄O₇P₂)(H₂O)₃]⁻ + H⁺. For [Co(C₂H₅O₇P₂)(H₂O)₃]: Its C₂H₅O₇P₂ has a spin population of 1.1 in ωB97M-V, and so is largely a radical. The centre's oxidation state is only formal. For [Co(C₂H₄O₇P₂)(H₂O)₃]⁻: Its C₂H₄O₇P₂ has a spin population of 1.1 in ωB97M-V, and so is largely a radical. The centre's oxidation state is only formal. Its record lists a doubt.", "ωB97M-V": -0.4, "PBE0-D3(BJ)": 2.6, "r²SCAN-D4": 2.3, "LC-ωPBE-D3(BJ)": 2.4}, {"member": "citrate", "note": "[Co(C₆H₅O₇)(H₂O)₃] ⇌ [Co(C₆H₄O₇)(H₂O)₃]⁻ + H⁺.", "ωB97M-V": 5.3, "PBE0-D3(BJ)": 8.8, "r²SCAN-D4": 7.1, "LC-ωPBE-D3(BJ)": 8.5}], "agreement": {"margin": 0.5, "all methods": {"on_each_member's_sign": {"agree": 1, "disagree": 0, "too_close_to_tell": 1}, "on_each_pair's_order": {"agree": 1, "disagree": 0}}, "PBE0-D3(BJ) against ωB97M-V": {"on_each_member's_sign": {"agree": 1, "disagree": 0, "too_close_to_tell": 1}, "on_each_pair's_order": {"agree": 1, "disagree": 0}, "mean_difference": 3.25, "mean_absolute_difference_as_percent_of_the_mean_size": 114.0, "mean_absolute_difference_in_changes_between_members_as_percent_of_their_mean_size": 8.8}, "r²SCAN-D4 against ωB97M-V": {"on_each_member's_sign": {"agree": 1, "disagree": 0, "too_close_to_tell": 1}, "on_each_pair's_order": {"agree": 1, "disagree": 0}, "mean_difference": 2.25, "mean_absolute_difference_as_percent_of_the_mean_size": 78.9, "mean_absolute_difference_in_changes_between_members_as_percent_of_their_mean_size": 15.8}, "LC-ωPBE-D3(BJ) against ωB97M-V": {"on_each_member's_sign": {"agree": 1, "disagree": 0, "too_close_to_tell": 1}, "on_each_pair's_order": {"agree": 1, "disagree": 0}, "mean_difference": 3.0, "mean_absolute_difference_as_percent_of_the_mean_size": 105.3, "mean_absolute_difference_in_changes_between_members_as_percent_of_their_mean_size": 7.0}}}]}